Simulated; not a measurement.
{"formula": "La2Ti3O9", "space_group": "C2/m", "property": "band gap", "method": {"name": "HSE06, without phonons or spin–orbit coupling, but for the values that name the coupling", "program": "dft", "known_error": "In our tests on 25 oxides of early transition metals to which it gave 2 to 4 eV, HSE06 missed the measured gap, mostly an edge of absorption, by 0.4 eV on average, and was usually too wide."}, "notes": ["Whether the gap is direct is left open, since the calculated cell is nearly 3 copies of a smaller one, whose bands it folds together."], "structure": {"cell": {"a": 16.408, "b": 5.463, "c": 9.528, "beta": 125}, "sites": [["La", "2a", 0, 0, 0], ["La", "2d", 0, 0.5, 0.5], ["La", "4i", 0.1683, 0, 0.5017], ["Ti", "4i", 0.0907, 0, 0.76], ["Ti", "4i", 0.2477, 0, 0.2323], ["Ti", "4i", 0.4182, 0, 0.7553], ["O", "2b", 0, 0.5, 0], ["O", "2c", 0, 0, 0.5], ["O", "4i", 0.1543, 0, 0.9972], ["O", "4i", 0.3293, 0, 0.5001], ["O", "8j", 0.0083, 0.242, 0.2669], ["O", "8j", 0.1591, 0.2511, 0.7263], ["O", "8j", 0.1665, 0.2397, 0.2588]], "relaxed_in": "r²SCAN", "starting_structure": "a calculated one from the Materials Project"}, "values": {"band_gap_eV": 3.56, "gap_type": null, "least_direct_gap_eV": null, "band_gap_with_spin_orbit_eV": 3.56}, "ground_state": {"method": "r²SCAN", "program": "dft", "energy_above_hull_meV_per_atom": 31, "band_gap_eV": 2.48, "magnetic_order": "none"}, "notes_on_the_results": {"notes": ["Spin–orbit coupling doesn't change the gap in r²SCAN on this structure, and so is taken not to change HSE06's."]}, "run_times": {"this_property": ["HSE06 single point with band energies (28 atoms, 36 k-points, bands at 3 k-points): 46 s on 16 vCPUs (AMD EPYC).", "r²SCAN+SOC single point with band energies (28 atoms, 36 k-points, with a search for the band edges over many further k-points): 50 s on 16 vCPUs (AMD EPYC).", "Together these used 26 vCPU-minutes.", "Of these, the runs added for a study of the band edges with spin–orbit coupling (methods run: r²SCAN+SOC) used 13 vCPU-minutes.", "A calculation may also rest on runs that weren't added for it."]}}